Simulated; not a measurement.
{"formula": "Ca2BiScO6", "space_group": "P2_1/c", "property": "lattice thermal conductivity", "of": {"temperature_K": 600}, "method": {"name": "the phonons' Boltzmann equation with three-phonon, four-phonon and isotope scattering, and wave-like tunnelling between branches, on forces from r²SCAN", "program": "The DFT code, phono3py 4.13 and FourPhonon 1.3, with our own scripts for the force constants", "known_error": "In our test of r²SCAN near 300 K on 7 crystals with such strongly damped phonons, it was typically a factor of 1.4 from the measured value, and mostly too low."}, "notes": ["The crystal is taken as perfectly ordered, and any mixing of its elements on one kind of site, as in a solid solution, would usually lower the conductivity, and greatly if their masses differ widely.", "The conductivity is a mean over directions, for the perfect lattice as it is at 0 K, whether or not that survives to this temperature.", "The force constants were fitted to the forces in 70 randomly displaced supercells, with Born charges found by perturbation theory with r²SCAN.", "The strongest bonds set the cubic forces' share, which says little of a loosely held atom.", "The carriers' medians are weighted by the heat that each mode carries, and that of the free path needn't be the product of the other two. These medians follow whichever modes still carry the heat, so more scattering can raise them.", "Branches are counted from the lowest at each wavevector.", "The phonons' mesh has 315 wavevectors, and a listed mode's share of the heat is that of all its equivalent wavevectors together. The modes nearest Γ also stand for the longer waves that the mesh misses, so their shares, and those of the lowest frequencies, depend on the mesh. The four-phonon rates are sampled at random, so the lifetime and share of a mode that is scattered mostly that way can be far off.", "Tunnelling between branches is in the conductivity, and is left out of the shares of the heat and of the medians.", "An element's sites are numbered in the order in which the structure lists them.", "Wavevectors q are in the reciprocal axes of the conventional cell.", "The vibrations are calculated without spin–orbit coupling, which can shift them with such heavy atoms.", "The remaining notes are on the crystal's structure and ground state.", "The gap in r²SCAN is typically 20 to 30% too narrow, by our tests."], "caution": "Some of these results are doubtful; see the notes after them.", "values": {"conductivity_W_per_m_K": 2.3, "conductivity_by_axis_W_per_m_K": {"a": 2.2, "b": 2.2, "c": 2.4}, "principal_conductivities_W_per_m_K": [2.2, 2.2, 2.5], "isotopically_pure_conductivity_W_per_m_K": 2.3, "conductivity_in_100_nm_grains_W_per_m_K": 2.0, "conductivity_by_axis_within_one_100_nm_grain_W_per_m_K": {"a": 1.9, "b": 1.9, "c": 2.0}, "frequency_below_which_heat_is_carried_in_100_nm_grains_cm-1": {"50%": 71, "90%": 262}, "percent_of_heat_by_the_lowest_three_branches_in_100_nm_grains": 70, "lattice_thermal_diffusivity_mm2_per_s": 0.76, "isochoric_heat_capacity_MJ_per_m3_K": 3.04, "heat_carriers": {"median_free_path_nm": 18, "median_speed_km_per_s": 3.3, "median_lifetime_ps": 3.9, "percent_of_heat_capacity_that_carries_half_the_heat": 0.36}, "frequency_below_which_heat_is_carried_cm-1": {"50%": 58, "90%": 232}, "percent_of_heat_by_frequency_cm-1": {"0 to 50": 32, "50 to 100": 46, "100 to 150": 7, "150 to 200": 3, "200 to 250": 3, "250 to 300": 3, "300 to 350": 2, "over 350": 4}, "percent_of_heat_by_branch": {"1": 27, "2": 22, "3": 27, "4": 3, "5": 3, "6": 1, "7 to 60": 17}, "modes_that_carry_the_most_heat": [{"branch": 3, "at": "q = (0, 1/7, 0)", "equivalent_wavevectors": 2, "frequency_cm-1": 57, "speed_km_per_s": 6.6, "lifetime_ps": 8.4, "percent_of_heat": 4.8}, {"branch": 3, "at": "q = (1/9, 0, 0)", "equivalent_wavevectors": 2, "frequency_cm-1": 52, "speed_km_per_s": 6.1, "lifetime_ps": 9.6, "percent_of_heat": 4.0}, {"branch": 3, "at": "q = (0, 0, 1/5)", "equivalent_wavevectors": 2, "frequency_cm-1": 55, "speed_km_per_s": 6.3, "lifetime_ps": 8.0, "percent_of_heat": 3.6}, {"branch": 3, "at": "q = (1/9, 0, −1/5)", "equivalent_wavevectors": 2, "frequency_cm-1": 48, "speed_km_per_s": 6.1, "lifetime_ps": 8.5, "percent_of_heat": 3.4}, {"branch": 1, "at": "q = (1/9, 0, −1/5)", "equivalent_wavevectors": 2, "frequency_cm-1": 28, "speed_km_per_s": 3.6, "lifetime_ps": 22, "percent_of_heat": 3.1}, {"branch": 1, "at": "q = (0, 0, 1/5)", "equivalent_wavevectors": 2, "frequency_cm-1": 29, "speed_km_per_s": 3.4, "lifetime_ps": 23, "percent_of_heat": 3.0}, {"branch": 1, "at": "q = (1/9, 0, 0)", "equivalent_wavevectors": 2, "frequency_cm-1": 30, "speed_km_per_s": 3.6, "lifetime_ps": 19, "percent_of_heat": 2.8}, {"branch": 3, "at": "q = (0, 1/7, 1/5)", "equivalent_wavevectors": 4, "frequency_cm-1": 77, "speed_km_per_s": 5.9, "lifetime_ps": 3.9, "percent_of_heat": 2.7}], "heat_capacity_weighted_anharmonic_linewidth_percent_of_frequency": 6.3, "cubic_forces_at_classical_thermal_displacements_percent_of_harmonic": 23, "four_phonon_percent_of_heat_carrying_phonons_scattering": 18, "tunnelling_percent_of_conductivity": 31}, "structure": {"cell": {"a": 5.57, "b": 5.769, "c": 9.739, "beta": 124.76}, "sites": [["Ca", "4e", 0.2655, 0.0553, 0.7502], ["Bi", "2a", 0, 0, 0], ["Sc", "2d", 0.5, 0, 0.5], ["O", "4e", 0.1396, 0.0437, 0.2495], ["O", "4e", 0.2542, 0.7001, 0.0583], ["O", "4e", 0.3605, 0.2, 0.0573]], "relaxed_in": "r²SCAN", "starting_structure": "a calculated one from the Alexandria database"}, "ground_state": {"method": "r²SCAN", "program": "dft", "energy_above_hull_meV_per_atom": 0, "magnetic_order": "none"}, "notes_on_the_results": {"notes": ["The direction of the lowest principal value lies along b.", "The conductivity would be 18% higher without four-phonon scattering, and unchanged in the relaxation-time approximation.", "Our own correction for the longest sound waves, which phono3py's mesh samples poorly, gives 14% of the conductivity.", "The grains' walls are taken to scatter every phonon. The conductivity in grains includes 0.71 W/(m K) of tunnelling, which was calculated again with the walls' scattering added to the modes' widths. The values by axis within one grain include tunnelling.", "Tunnelling isn't calculated again for the mean values without four-phonon scattering and with one isotope of each element, but is held at 0.71 W/(m K).", "By the fitted force constants, the lowest optical mode at Γ is 86 cm⁻¹, moving the atoms mostly along a, with 60% of its kinetic energy on Bi, 25% on O (13% on O3) and 12% on Ca; and the lowest mode of the waves that double the cell, at q = (0, 0, 1/2), is 67 cm⁻¹, moving the atoms mostly along a, with 55% of its kinetic energy on Bi, 22% on O and 15% on Ca. A mode can be low because its atoms are heavy, so these shares needn't show which atom is held most loosely.", "At 600 K its phonons are strongly damped. Heat then also shifts their frequencies, which is left out, and can change the value by a third or more.", "A separate calculation of its harmonic spectrum, by frozen waves, found no imaginary mode at its own wavevectors."]}, "run_times": {"this_property": ["Drawing of randomly displaced supercells: 2 s on 4 vCPUs (AMD EPYC).", "r²SCAN single point, 74 runs: from 9 s (60 atoms, 2×2×2 k-mesh) to 33 s (100 atoms, 2×2×2 k-mesh) on 16 vCPUs, summing to 18 min.", "r²SCAN DFPT permittivity and Born charges with their ground state (20 atoms, 60 k-points, further k-points of its own for the field's response): 85 s on 4 vCPUs (Intel Xeon Platinum 8375C).", "phono3py and FourPhonon, phonon Boltzmann transport with three-phonon scattering and randomly sampled four-phonon processes, after a fit of force constants to given forces (20 atoms, 315 three-phonon q-points): 7.6 min on 16 vCPUs (AMD EPYC).", "Together these used 7.0 vCPU-hours."]}}